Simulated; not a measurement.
{"formula": "YF3", "space_group": "P-3c1", "property": "point defect", "of": {"defect": "interstitial Cu"}, "method": {"name": "r²SCAN supercell at one k-point, searched from several starting structures in PBEsol, corrected for its size, and set against HSE06's band edges", "program": "VASP 6.6.1, with our DFT code for the band edges and the permittivity, and pydefect 0.10.1 for the correction", "known_error": "This sort of defect wasn't checked systematically, but donors' levels deeper than 0.1 eV were 0.4 eV from measured ones on average, and anion vacancies' 0.6 eV; formation energies were 0.5 eV off for Schottky and Frenkel pairs, nearly all in halides, and a like calculation of neutral oxygen vacancies was 0.8 eV off."}, "notes": ["Charges from +3 to −3 were calculated, in a supercell of 72 atoms whose images lie 9.7 Å apart. There, at one mean-value k-point, away from Γ, VASP relaxed 23 defect structures with PBEsol, and then, with r²SCAN, the best at each charge that the defect held. A relaxation stops, often at its first step in the second functional, once it is predicted to gain under 4 meV more in the first or 8 meV in the second, and that gain is counted. One that runs out of steps may have up to 50 meV left. The size correction (after Kumagai and Oba) uses a static permittivity of 12.5 to 14.4 by axis.", "Each charge's spin was chosen at a k-point that splits degenerate levels, and in PBEsol unless another came close there, so a higher one may be the true one. Only its likeliest places were calculated, so a lower one may have been missed. Only the nearest neighbours are listed, so longer bonds may be left out.", "The remaining notes are on the crystal's structure and ground state.", "A real form can lie above another if it is made at high pressure or temperature. DFT can also misrank two forms, as r²SCAN puts rutile above anatase, and hcp Co above bcc.", "The gap of a halide in r²SCAN is typically 25 to 35% too narrow, by our tests."], "caution": "Some of these results are doubtful; see the notes after them.", "structure": {"cell": {"a": 6.765, "c": 6.95}, "sites": [["Y", "6f", 0.3458, 0, 0.25], ["F", "2a", 0, 0, 0.25], ["F", "4d", "1/3", "2/3", 0.1822], ["F", "12g", 0.0675, 0.3742, 0.9211]], "relaxed_in": "r²SCAN", "starting_structure": "a calculated one from the Materials Project"}, "values": {"stable_charges": null, "transition_levels": null, "formation_energy_with_fermi_level_at_valence_band_top_eV": null, "formation_energy_with_fermi_level_in_mid_gap_eV": null}, "ground_state": {"method": "r²SCAN", "program": "our DFT code", "energy_above_hull_meV_per_atom": 27, "magnetic_order": "none"}, "notes_on_the_results": {"notes": ["The band edges are HSE06's, by our DFT code, 10.0 eV apart. Aligned by the mean electrostatic potential, HSE06's valence-band top lies 1.08 eV below r²SCAN's, and its conduction-band bottom 0.48 eV above r²SCAN's, whose gap is 8.46 eV with the supercell's settings. Unless it is said below, a deep level stays put while those edges move, so its depth changes by that edge's shift.", "The defect's levels aren't settled, since at a charge of −3 the whole cell rearranged. Started from the same rearrangement, the perfect supercell gains nothing that matters in PBEsol, so the rearrangement is the defect's own, and reaches too far for this cell.", "The study goes on without counting those runs of the defect, so none of the numbers below is settled. As the Fermi level rises through the gap, the defect's charge goes from +3 to +2, then +1, then −1, then −2, then −3. (+3/+2) lies 1.34 eV above the valence-band top and 8.68 eV below the conduction-band bottom. (+2/+1) lies 3.81 eV above the valence-band top and 6.21 eV below the conduction-band bottom. (+1/−1) lies 7.32 eV above the valence-band top and 2.69 eV below the conduction-band bottom. It takes more than one electron at once (negative U), and there the charge 0 lies 0.44 eV higher. (−1/−2) lies 8.47 eV above the valence-band top and 1.54 eV below the conduction-band bottom. (−2/−3) lies 8.65 eV above the valence-band top and 1.37 eV below the conduction-band bottom.", "At a charge of +1, it has 3 F at 1.94 to 2.35 Å. At a charge of +2, with one unpaired electron and 73% of the atoms' spin on one Cu, it has 4 F at 1.87 to 1.96 Å. At a charge of +3, with two unpaired electrons and 55% of the atoms' spin on one Cu, it has 6 F at 1.86 to 1.93 Å. At a charge of −1, it has 8 F at 2.43 to 2.60 Å and 4 Y at 2.86 to 2.95 Å, and 2 F atoms have moved 0.7 to 0.8 Å away from it. At a charge of −2, with one unpaired electron and 79% of the atoms' spin on four Y and one Cu, it has 8 F at 2.49 to 2.84 Å and 6 Y at 2.81 to 2.93 Å, and 2 F atoms have moved 0.8 Å away from it.", "Formation energy, not settled: 2.98 eV with the Fermi level in mid-gap (−7.18 eV at the valence-band top and −0.31 eV at the conduction-band bottom), under the conditions of growth that favour the defect most, with a chemical potential, counted from the element at 0 K, of 0.00 eV for Cu, in equilibrium with elemental Cu. Where the energy is below zero, the defect would form until it had moved the Fermi level.", "At a charge of +2 the defect can capture an electron from the conduction-band bottom, which frees 6.21 eV. Its luminescence isn't settled, since its levels aren't, so these numbers are only for information. The atoms then move, by 4.2 amu^½ Å in mass-weighted distance, and give 1.98 eV to phonons, so the emission peaks at 4.23 eV. Of that relaxation, 0.61 eV is the correction for the cell's size, mostly for the ions' polarisation beyond it. The motion and its forces are only those within the cell. By the forces that set off that motion, the phonons' mean energy is 50 meV, and so the Huang–Rhys factor is 39. That makes the band 0.74 eV wide at half its height in the cold, and 0.86 eV at 300 K. The two states' parabolas cross 2.3 eV up, which is the classical barrier to capture without light. Any error in HSE06's gap passes into these energies.", "At a charge of +3, +1, −1 and −3 at least one starting structure didn't settle, or rearranged the whole cell, and is left out. Where Cu has a partly filled d or f shell, its levels are less sure, since r²SCAN misplaces such a shell.", "These further numbers aren't settled. Another state at a charge of −3 isn't counted, since the whole cell rearranged. If it is counted, then by r²SCAN's own states, at +3, +2, +1, 0, −1, −2 and −3, (−2/−3) lies 1.51 eV below the conduction-band bottom.", "The remaining notes are on the crystal's structure and ground state.", "The crystal lies 27 meV per atom above another structure of this formula, a measured one (COD 4124705) in space group Pnma."]}, "run_times": {"this_property": ["Our DFT code, r²SCAN single point (24 atoms, 48 k-points): 8 s on 4 vCPUs (Intel Xeon 6975P-C).", "Our DFT code, HSE06 single point (24 atoms, 18 k-points): 24 s on 16 vCPUs (AMD EPYC).", "Our DFT code, r²SCAN single point with band energies (24 atoms, 5×5×5 k-mesh, bands at 4 k-points): 8 s on 4 vCPUs (AMD EPYC 9R45).", "Our DFT code, r²SCAN DFPT Γ-point phonons, permittivity and Born charges with their ground state (24 atoms, 48 k-points, further k-points of its own for the field's response): 49 s on 16 vCPUs (AMD EPYC).", "pydefect, finite-size charge corrections, 30 runs: 2 to 4 s each on 4 vCPUs (AMD EPYC), summing to 78 s.", "Its runs, timed or not, include those on the perfect crystal, and any on an element, but not those behind its hull of competing phases."]}}